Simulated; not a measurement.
{"formula": "CrB", "space_group": "I4_1/amd", "property": "vacancy", "of": {"defect": "B vacancy", "charge": 0}, "method": {"name": "r²SCAN supercell, relaxed in a fixed cell", "program": "dft", "known_error": "In 25 pure metals the vacancy's energy was 0.3 eV from the measured one on average and up to 1.1 eV off; no alloy or metallic compound was checked, and of magnetic compounds only two oxides, whose O vacancies were 0.3 and 0.9 eV too high."}, "caution": "The crystal's structure or ground state is in some doubt; see the notes after the results.", "structure": {"origin_choice": 2, "cell": {"a": 2.907, "c": 15.594}, "sites": [["Cr", "8e", 0, 0.25, 0.0724], ["B", "8e", 0, 0.25, 0.2174]], "relaxed_in": "r²SCAN", "starting_structure": "a calculated one from the Materials Project"}, "values": {"formation_energy_with_its_atom_put_in_its_element_eV": null, "element_as": null, "change_of_net_moment_muB": null}, "ground_state": {"method": "r²SCAN", "program": "dft", "energy_above_hull_meV_per_atom": 0, "magnetic_order": "antiferromagnetic", "kind_of_order_is_decided_in_this_method": false}, "notes_on_the_results": {"notes": ["Its energy isn't settled. It changes the moments of atoms over 5.1 Å away by up to 0.5 μB, so the supercell has left the crystal's magnetic state. In a supercell of 96 atoms that repeats every 9.2 Å, the calculation gave 1.73 eV for the vacancy, against α-rhombohedral B (space group R-3m). A lone vacancy's energy in this crystal may be very different, so nothing here counts as a value. A learned potential (PET-OMat) gave DFT its first guess.", "The remaining notes are on the crystal's structure and ground state.", "The magnetic order is undecided, since the lowest states are too close to rank with confidence. DFT often gives a metal weak moments that the real one lacks, so this one's may not be real."]}, "run_times": {"this_property": ["The learned potential PET-OMat, relaxations of a supercell with a vacancy (95 atoms, 1 defect position): 27 s on 16 vCPUs (Intel Xeon).", "r²SCAN relaxation in a fixed cell, 2 runs (3×3×3 k-mesh, spin-polarised, 4 steps): 7.8 min (96 atoms) and 12 min (95 atoms) on 16 vCPUs (AMD EPYC).", "r²SCAN single point, 3 runs (spin-polarised): from 10 s (16 atoms, 162 k-points) to 18 min (95 atoms, 3×3×3 k-mesh) on 16 vCPUs (AMD EPYC), summing to 20 min.", "r²SCAN single point (95 atoms, 210 k-points, spin-polarised): 15 min on 32 vCPUs (AMD EPYC).", "Together these used 19 vCPU-hours.", "Its runs, timed or not, include those on the perfect crystal, but not any shared ones behind its element's energy."]}}